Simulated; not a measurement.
{"material": "amorphous Hf₅₀La₃₉Si₁₁ oxynitride with 47% N", "nominal_atomic_percent": {"Hf": 20.31, "La": 15.84, "N": 27.91, "O": 31.47, "Si": 4.47}, "how_its_cells_were_made": "The learned potential PET-MAD-S 1.6 cooled 6 melts of about 100 atoms (starting temperature 4400 to 4500 K) at 96 to 99 K/ps, with its pressure corrected to DFT's, to 45% of their starting temperature, and then to 300 K in a few ps. VASP, in r²SCAN+rVV10 without spin, then relaxed each glass's atoms and volume at 0 K. Springs kept the hot anions from pairing. So fast a quench leaves more disorder than a real glass has, and the composition may really crystallise or unmix.", "cell": "Number 5 of 6. One cell's values scatter about the glass's.", "atoms_in_the_cell": {"Hf": 20, "La": 16, "N": 28, "O": 30, "Si": 4}, "structure": {"method": "A learned potential's quench, last relaxed in r²SCAN+rVV10 by our DFT code.", "cubic_cell_side_angstrom": 11.355, "positions_angstrom": {"Hf": [[4.44, 11.16, 10.08], [6.64, 9.39, 0.16], [6.44, 2.04, 0.89], [0.94, 2.51, 8.75], [9.91, 8.26, 7.29], [7.03, 1.94, 8.34], [2.23, 4.84, 5.95], [7.53, 10.35, 2.92], [4.25, 3.37, 3.75], [7.63, 3.92, 3.2], [1.09, 10.71, 10.57], [3.97, 5.81, 8.92], [5.65, 8.3, 8.43], [8.08, 10.17, 8.92], [9.92, 2.0, 3.09], [5.89, 10.4, 5.58], [4.45, 2.91, 9.98], [3.98, 1.92, 6.8], [1.07, 1.94, 5.7], [1.86, 2.13, 0.99]], "La": [[0.55, 9.62, 2.98], [9.73, 7.83, 0.23], [2.94, 8.02, 0.17], [6.12, 5.91, 0.85], [0.31, 5.22, 3.03], [5.95, 5.02, 6.18], [2.25, 10.17, 6.88], [3.94, 7.75, 3.81], [4.08, 11.12, 2.13], [8.81, 7.31, 3.85], [0.57, 6.1, 8.44], [9.34, 0.42, 0.42], [9.78, 3.98, 0.36], [9.85, 4.0, 6.14], [9.63, 11.06, 5.47], [7.98, 5.98, 8.94]], "N": [[7.64, 8.52, 1.91], [5.55, 2.76, 5.28], [10.45, 8.56, 5.17], [0.8, 3.8, 7.09], [2.11, 1.28, 7.49], [7.15, 0.7, 6.55], [1.75, 0.12, 0.89], [6.9, 11.34, 1.21], [0.79, 6.11, 5.18], [9.52, 11.25, 2.93], [11.24, 0.83, 9.74], [8.4, 2.47, 1.59], [9.93, 10.36, 7.8], [8.32, 2.52, 4.58], [2.22, 5.9, 10.21], [2.79, 2.88, 5.24], [0.0, 4.15, 9.89], [4.58, 9.81, 0.28], [5.82, 6.32, 8.03], [6.12, 10.23, 9.36], [5.03, 1.46, 8.6], [4.5, 1.42, 0.09], [9.41, 4.85, 2.74], [11.17, 2.95, 4.4], [0.65, 8.19, 7.27], [2.34, 2.96, 10.37], [5.79, 3.56, 2.22], [8.66, 9.78, 10.75]], "O": [[8.43, 5.73, 11.23], [4.96, 4.82, 10.47], [7.8, 8.42, 7.95], [0.74, 11.34, 5.13], [6.44, 0.55, 4.03], [6.79, 2.69, 10.35], [3.08, 2.21, 2.53], [9.32, 6.24, 6.81], [4.15, 0.08, 5.91], [1.23, 4.35, 1.0], [2.7, 9.1, 2.39], [3.92, 5.23, 4.54], [10.48, 1.66, 7.27], [3.95, 7.84, 9.32], [4.99, 8.93, 6.61], [6.52, 7.58, 10.5], [11.18, 2.12, 1.47], [1.88, 8.61, 4.89], [8.66, 0.91, 9.15], [0.47, 9.04, 0.05], [10.02, 7.34, 9.22], [7.61, 3.7, 7.61], [7.78, 9.62, 4.91], [10.87, 7.5, 2.41], [2.66, 10.4, 9.41], [5.34, 9.65, 3.74], [4.09, 3.88, 7.92], [2.82, 6.14, 7.28], [7.07, 5.63, 4.19], [4.24, 6.83, 1.74]], "Si": [[6.9, 1.7, 5.14], [0.63, 7.78, 5.59], [1.49, 4.47, 10.72], [10.18, 0.56, 8.45]]}}, "density": {"method": "The volume that VASP's r²SCAN+rVV10 gave after the learned potential's quench.", "known_error": "It was 4% from the measured density (root mean square) in 45 oxide glasses and dense films.", "g_per_cm3": 7.69}, "thermal_conductivity": {"method": "Calculated by the harmonic theory of Allen and Feldman, in r²SCAN+rVV10 without spin, by our plane-wave PAW DFT code. That relaxed the cell's atoms again at its volume, to 0.003 eV/Å, and found its force constants by perturbation theory, at 500 eV and Γ. They were interpolated to 4×4×4 wavevectors, with the long-ranged forces of the Born charges. A mode's diffusivity sums its couplings to the others by the heat flux, and we gave that sum's delta function a Gaussian's standard deviation of 1 meV, which is four spacings of the lower half of the modes. The modes have Bose–Einstein statistics, and the structure is frozen at every temperature. Anharmonicity, the long free paths of sound waves, any electrons' heat and a film's interfaces are left out.", "known_error": "It usually reads low, and it failed its check on films. For about 55 bulk oxide glasses at room temperature, it gave a median 0.8 of the measured value, and 0.65 to 1.1 for eight in ten. About a quarter of those were measured as diffusivities, which we multiplied by our own heat capacities. For 19 oxide and nitride films the median was 0.8 too, but that range was 0.5 to 1.6, and it predicted the changes between one laboratory's films no better than assuming none. In–Zn and In–Ga–Zn oxides read 0.45 to 0.75, and no oxide of Hf or Zr could be checked. Other temperatures are nearly unchecked, and the cold values can be much lower still, as Si₃N₄'s was at 100 K.", "at_300_k_w_per_m_k": 0.692, "along_x_y_and_z_at_300_k_w_per_m_k": [0.651, 0.739, 0.687], "by_temperature_w_per_m_k": {"100 K": 0.376, "150 K": 0.496, "200 K": 0.584, "250 K": 0.647, "300 K": 0.692, "400 K": 0.747, "500 K": 0.777, "600 K": 0.795}}, "dielectric_response": {"method": "Perturbation theory in r²SCAN+rVV10 by our DFT code, on a shifted 2×2×2 mesh, with the ions' part from the harmonic modes at Γ. One soft mode can dominate that part in a cell.", "known_error": "These weren't themselves checked against measurements. In 356 oxide cells both constants were a median 2% above those of a method in VASP, whose static constant erred by about 25% against measured oxides. That one was 1.6 to 1.8 times too high for five of nine films with much La or Zr, and only 0.4 to 0.6 of the four highest measured constants, those of Nb₂O₅, SrTa₂O₆, LaLuO₃ and a bismuth borate.", "electronic_dielectric_constant": 5.39, "static_dielectric_constant": 30.4, "mean_born_charges_e": {"Hf": 4.54, "La": 4.18, "N": -3.23, "O": -2.66, "Si": 3.16}}, "run_times": ["r²SCAN+rVV10 relaxation, perturbation theory with a field and Allen–Feldman sums in our DFT code (98 atoms): 954 s on 16 vCPUs (AMD EPYC)."]}